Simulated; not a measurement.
{"formula": "Cu2AgGa8", "space_group": "C2/m", "property": "Bader charges", "method": {"name": "r²SCAN, with Bader's analysis of the density", "program": "our DFT code", "known_error": "In our tests on over 100 crystals, our DFT code's and VASP's mean charges of an element differed by 0.01 e in the median, and by about 0.3 e at most, in perchlorates, where our DFT code's match a calculation with all the electrons."}, "notes": ["Sites are numbered by element in the order of the structure's list, and are given only where an element's atoms differ by 0.05 e or more.", "A Bader charge is not an oxidation state: in a salt it's usually smaller, and in an alloy it also counts how the atoms share the space.", "Our own script averages the atoms' charges, and gives any maximum of the density on a bond between two like atoms of a non-metal or metalloid to those atoms.", "Electrons between the atoms, as in an electride, count as an atom's unless the density has a maximum there."], "values": {"mean_charges_e": {"Cu": -0.26, "Ag": -0.16, "Ga": 0.09}, "charges_of_unlike_sites_e": {"Ga1": 0.15, "Ga2": 0.02, "Ga3": 0.09}, "mean_basin_volumes_Å3": {"Cu": 14.4, "Ag": 20.3, "Ga": 17.8}}, "structure": {"cell": {"a": 11.159, "b": 7.176, "c": 4.911, "beta": 103.04}, "sites": [["Cu", "4i", 0.2248, 0, 0.3027], ["Ag", "2a", 0, 0, 0], ["Ga", "4i", 0.1974, 0, 0.7849], ["Ga", "4i", 0.4151, 0, 0.1395], ["Ga", "8j", 0.1069, 0.2812, 0.3981]], "relaxed_in": "r²SCAN", "starting_structure": "a calculated one from the Alexandria database"}, "ground_state": {"method": "r²SCAN", "program": "our DFT code", "energy_above_hull_meV_per_atom": 144, "magnetic_order": "none"}, "run_times": {"this_property": ["Our DFT code, r²SCAN single point with Bader charges (11 atoms, 480 k-points): 28 s on 16 vCPUs (Intel Xeon)."]}}